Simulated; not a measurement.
{"formula": "Ni20Zn3P6", "space_group": "Fm-3m", "property": "plasma frequency and Fermi velocity", "method": {"name": "r²SCAN", "program": "The DFT code and BoltzTraP2 26.3.1", "known_error": "In our tests on 28 metals, its plasma frequencies missed the measured ones by 13% in the median and were mostly too high, most of all in the magnets Fe and FeSn, at 1.7 and 2.6 times the measured."}, "notes": ["BoltzTraP2 interpolated the bands from 413 irreducible k-points. The sums over the Fermi surface are at 300 K, without spin–orbit coupling. The plasma frequency is Drude's, unscreened. All electrons are taken to have one mean free path λ, which isn't calculated. Correlations that make electrons heavier are left out."], "caution": "Some of these results are doubtful; see the notes after them.", "structure": {"cell": {"a": 10.928}, "sites": [["Ni", "32f", 0.3811, 0.3811, 0.3811], ["Ni", "48h", 0, 0.1734, 0.1734], ["Zn", "4a", 0, 0, 0], ["Zn", "8c", 0.25, 0.25, 0.25], ["P", "24e", 0.2673, 0, 0]], "relaxed_in": "r²SCAN", "starting_structure": "a calculated one from the Alexandria database"}, "values": {"plasma_frequency_eV": 1.42, "rms_fermi_velocity_1e5_m_per_s": 1.84, "resistivity_times_mean_free_path_1e-16_ohm_m2": 48.8}, "ground_state": {"method": "r²SCAN", "program": "dft", "energy_above_hull_meV_per_atom": 21, "magnetic_order": "none"}, "notes_on_the_results": {"notes": ["On their own k-mesh, these sums have 0.26 states per eV and atom at the Fermi level.", "In this method it has few carriers, whose number rests on a slight overlap of the bands, so these figures are only rough."]}, "run_times": {"this_property": ["r²SCAN single point with band energies, 9 runs (29 atoms, 5×5×5 k-mesh): from 13 s (bands at 35 k-points) to 2.5 min (bands at 320 k-points) on 16 vCPUs (Intel Xeon), summing to 12 min.", "BoltzTraP2, band interpolation and Boltzmann transport, 5 runs (29 atoms): from 3 s (9 bands, 16 irreducible k-points) to 8 s (11 bands, 413 irreducible k-points) on 4 vCPUs (AMD EPYC), summing to 25 s.", "Together these used 3.1 vCPU-hours."]}}